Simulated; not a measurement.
{"formula": "La3P2O", "space_group": "Pnma", "property": "electric field gradients and quadrupole couplings", "method": {"name": "r²SCAN", "program": "dft", "known_error": "In our tests on 74 crystals, 83 quadrupole couplings of various elements lay typically 10% from the measured ones, and within 25% four times in five, though small ones can be far off."}, "notes": ["The gradients are for atoms at rest. Vzz is the tensor's principal value of largest size. A coupling is the size of eQVzz/h, for the isotope's tabulated quadrupole moment Q (Stone, IAEA, INDC(NDS)-0833, 2021). A site's number counts its element's sites in the structure's order."], "caution": "Some of these results are doubtful; see the notes after them.", "structure": {"cell": {"a": 11.718, "b": 4.183, "c": 12.23}, "sites": [["La", "4c", 0.0635, 0.25, 0.1345], ["La", "4c", 0.2275, 0.25, 0.8063], ["La", "4c", 0.3753, 0.25, 0.0672], ["P", "4c", 0.3205, 0.25, 0.4902], ["P", "4c", 0.496, 0.25, 0.8123], ["O", "4c", 0.2479, 0.25, 0.2111]], "relaxed_in": "r²SCAN", "starting_structure": "a calculated one from the Alexandria database"}, "values": {"sites": {"La1": {"Vzz_1e21_V_per_m2": -5.98, "asymmetry": 0.18, "Vzz_axis": "towards a neighbouring O", "isotope": "139La", "quadrupole_coupling_size_MHz": 29.8, "highest_NQR_line_MHz": 6.37}, "La2": {"Vzz_1e21_V_per_m2": -19.2, "asymmetry": 0.44, "Vzz_axis": "along b", "isotope": "139La", "quadrupole_coupling_size_MHz": 95.7, "highest_NQR_line_MHz": 20.1}, "La3": {"Vzz_1e21_V_per_m2": -4.27, "asymmetry": 0.25, "Vzz_axis": "towards a neighbouring O", "isotope": "139La", "quadrupole_coupling_size_MHz": 21.3, "highest_NQR_line_MHz": 4.53}, "P1": {"Vzz_1e21_V_per_m2": 1.37, "asymmetry": 0.89}, "P2": {"Vzz_1e21_V_per_m2": -1.48, "asymmetry": 0.97}, "O": {"Vzz_1e21_V_per_m2": -0.18, "asymmetry": 0.45, "isotope": "17O", "quadrupole_coupling_size_MHz": 0.113, "highest_NQR_line_MHz": 0.033}}}, "ground_state": {"method": "r²SCAN", "program": "dft", "energy_above_hull_meV_per_atom": 53, "magnetic_order": "none"}, "notes_on_the_results": {"notes": ["At P1, P2 and O, a coarser mesh of k-points may change the gradient by up to a quarter, or by 0.04 × 10²¹ V/m² where it is small.", "Where the asymmetry is near 1, Vzz's sign and axis say little."]}, "run_times": {"this_property": ["r²SCAN single point with electric field gradients, 2 runs (24 atoms): 42 s (144 k-points) and 52 s (320 k-points) on 16 vCPUs (Intel Xeon)."]}}